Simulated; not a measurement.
{"formula": "Fr2NbF6", "space_group": "C2/m", "property": "band gap", "method": {"name": "HSE06, without phonons or spin–orbit coupling", "program": "dft", "known_error": "In our one test on a magnet of a 4d or 5d metal HSE06's gap was about 2 eV wider than the measured one, and in 44 magnetic insulators of 3d metals it missed by 0.7 eV on average."}, "notes": ["The least direct gap is taken within one spin.", "Spin–orbit coupling, which is left out, may change this gap.", "An atomic sphere holds only a third to three quarters of a 4d or 5d ion's spin.", "Coordinates of k are in the reciprocal axes of the conventional cell.", "The remaining notes are on the crystal's structure and ground state.", "Nearly all the compounds of Fr from which the hull is built are copies of like elements' compounds, so a missing competing phase is likelier than usual.", "r²SCAN can choose the wrong magnetic order, or give one to a crystal that really has none."], "caution": "The crystal's structure or ground state is in some doubt; see the notes after the results.", "values": {"band_gap_eV": 2.33, "gap_type": "indirect, but nearly direct", "valence_top_at": "zone-boundary point k = (0.5, 0.5, 0)", "conduction_bottom_at": "Γ", "least_direct_gap_eV": 2.34, "least_direct_gap_at": "zone-boundary point k = (0.5, 0.5, 0)", "band_gap_with_spin_orbit_eV": null, "sizes_of_the_largest_moments_within_atomic_spheres_μB": {"Nb": 0.48}}, "structure": {"cell": {"a": 11.002, "b": 6.554, "c": 5.09, "beta": 90.78}, "sites": [["Fr", "4i", 0.3343, 0, 0.2987], ["Nb", "2a", 0, 0, 0], ["F", "4i", 0.1394, 0, 0.7665], ["F", "8j", 0.075, 0.227, 0.2119]], "relaxed_in": "r²SCAN", "starting_structure": "a guess, made by putting other elements into another crystal's structure, with its cell estimated from like compounds, by learned potentials and a fit to DFT's volumes"}, "ground_state": {"method": "r²SCAN", "program": "dft", "energy_above_hull_meV_per_atom": 0, "band_gap_eV": 0.81, "band_gap_with_spin_orbit_eV": 0.8, "magnetic_order": "ferromagnetic", "kind_of_order_is_decided_in_this_method": false}, "notes_on_the_results": {"notes": ["Both edges belong to the majority spin.", "HSE06 with spin–orbit coupling isn't set up here for magnets. The change that the coupling makes in r²SCAN would leave a gap of 2.33 eV, but what it does to this partly filled shell there needn't hold in HSE06.", "The remaining notes are on the crystal's structure and ground state.", "The crystal's relaxation began in space group P-3m1 with 9 atoms in the primitive cell, and didn't keep that symmetry.", "The magnetic order is undecided, since the lowest states are too close to rank with confidence."]}, "run_times": {"this_property": ["HSE06 single point with band energies (9 atoms, 50 k-points, bands at 5 k-points, spin-polarised): 54 s on 16 vCPUs (Intel Xeon)."]}}